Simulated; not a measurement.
{"formula": "Bi2CdNpO8", "space_group": "Cmmm", "property": "magnetic ground state among collinear orders", "method": {"name": "r²SCAN", "program": "dft", "known_error": "On compounds of Ce, Yb and the actinides in our tests, it told rightly whether a magnet has a net moment or is an antiferromagnet in 29 of 41, and gave moments to 30 of 43 that have no magnetic order."}, "notes": ["The moments are spins alone, and a site's is that within a sphere whose radius is about 0.4 of its atom's shortest bond.", "A label such as O2 counts that element's sites, in the structure's order.", "The values with spin–orbit coupling rest on a further run, with no atom moved and the spins started along c. All the others leave it out. A small change in an actinide's spin doesn't show that the coupling matters little.", "The polarisation is averaged over about 0.1 eV.", "A partly filled 5f shell has several states in r²SCAN, and a calculation can end in one that is up to 0.1 eV per atom above the lowest, with another gap and another ranking of the magnetic orders.", "The moments on neptunium are the spins alone, without the orbital moment, which opposes the spin and is usually as large or larger. The real moments on neptunium, and their order, may be quite different, or they may vanish.", "r²SCAN can give a metal moments that are too large, or that the real one lacks, and can choose the wrong order."], "caution": "Some of these results are doubtful; see the notes after them.", "values": {"magnetic_order": "ferromagnetic", "kind_of_order_is_decided_in_this_method": false, "net_moment_μB_per_formula_unit": 1.11, "magnetisation_T": 0.073, "site_moments_μB": {"Np": 1.05, "O2": -0.03, "O3": -0.04}, "spin_polarisation_at_fermi_level_percent": 24, "with_spin_orbit": {"sizes_of_spin_moments_μB": {"Np": 0.97}, "net_spin_moment_μB_per_formula_unit": 1.08}, "without_it_on_the_same_k_points": {"sizes_of_spin_moments_μB": {"Np": 1.06}, "net_spin_moment_μB_per_formula_unit": 1.2}, "list_of_orders": [{"order": "parallel spins", "energy_meV_per_magnetic_atom": 0}, {"order": "spins opposed in half of the Np–Np pairs at 5.06 Å and none at 6.95 Å", "energy_meV_per_magnetic_atom": 0.8}, {"order": "spins opposed in all of the Np–Np pairs at 5.06 Å and none at 6.95 Å", "energy_meV_per_magnetic_atom": 1.4}, {"order": "spins opposed in none of the Np–Np pairs at 5.06 Å and all at 6.95 Å", "energy_meV_per_magnetic_atom": 2.0}]}, "structure": {"cell": {"a": 7.127, "b": 7.175, "c": 6.954}, "sites": [["Bi", "4k", 0, 0, 0.2463], ["Cd", "2b", 0.5, 0, 0], ["Np", "2c", 0.5, 0, 0.5], ["O", "4g", 0.19, 0, 0], ["O", "4h", 0.1972, 0, 0.5], ["O", "8n", 0, 0.3106, 0.2822]], "relaxed_in": "r²SCAN", "starting_structure": "a calculated one from the Alexandria database"}, "ground_state": {"method": "r²SCAN", "program": "dft", "energy_above_hull_meV_per_atom": 74}, "notes_on_the_results": {"notes": ["By their coarse meshes of k-points, the list's energies can be several meV off.", "The magnetic order is undecided, since the lowest states are too close to rank with confidence. One of them has opposed spins and no net moment, and the values are for another.", "This is the lowest state found from seven collinear starts. The list's distances and energies, per Np, are from rougher runs with fewer k-points, on the structure relaxed from parallel spins. With the full k-points, and relaxed only where that promised a gain, the best other state lies 0.8 meV per Np higher. The list leaves out further states, from +2.5 up.", "r²SCAN puts the filled 5f levels of neptunium too high and the empty ones too low, which can close a gap, and then makes its magnetic order and spin polarisation unreliable. Such salts are usually insulators, so the real crystal may well have a gap."]}}